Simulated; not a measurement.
{"formula": "Ga3AlP4", "space_group": "P-43m", "property": "self-trapping of a carrier as a small polaron", "of": {"carrier": "electron"}, "method": {"name": "r²SCAN supercell at one k-point, searched from several distortions in PBEsol, with the carrier's self-interaction avoided by taking its energy from an orbital of the distorted, neutral cell and its forces from a run with a twentieth of it", "program": "VASP 6.6.1, with our DFT code for the permittivities", "known_error": "In 34 cases in oxides and halides, of which only three were free holes, it agreed with measurement on whether a carrier traps itself."}, "notes": ["A starting distortion around a single atom was calculated for Ga, and for no other element.", "The remaining notes are on the crystal's structure and ground state.", "The gap in r²SCAN is typically 20 to 30% too narrow, by our tests."], "values": {"trapping_energy_eV": 0.0}, "structure": {"cell": {"a": 5.46}, "sites": [["Ga", "3c", 0, 0.5, 0.5], ["Al", "1a", 0, 0, 0], ["P", "4e", 0.25, 0.25, 0.25]], "relaxed_in": "r²SCAN", "starting_structure": "an ordered model of a disordered alloy, made by putting other elements into a structure from the Materials Project or the Crystallography Open Database and relaxing it with the learned potential PET-OMat"}, "ground_state": {"method": "r²SCAN", "program": "our DFT code", "energy_above_hull_meV_per_atom": 3, "magnetic_order": "none"}, "notes_on_the_results": {"notes": ["The supercell has 48 atoms, and its images lie 9.5 Å apart. In that cell, at one mean-value k-point, away from Γ, VASP relaxed two starting distortions with PBEsol, in which none bound the electron, and then the likeliest of them with r²SCAN. In r²SCAN, at that k-point, the undistorted cell's lowest empty orbital is 70% on Ga, 22% on P and 8% on Al, counting only what lies within spheres about the atoms, which would miss much of it if it is s-like.", "No self-trapped electron was found. From the likeliest starting structure it spread too far to count as localised in both functionals, even when the forces that it exerts on the atoms were artificially increased. So the trapping energy is given as 0. A large polaron, wider than the cell, isn't ruled out."]}, "run_times": {"this_property": ["Our DFT code, r²SCAN single point (8 atoms, 54 k-points): 4 s on 4 vCPUs (AMD EPYC).", "Our DFT code, r²SCAN DFPT Γ-point phonons, permittivity and Born charges with their ground state (8 atoms, 5×5×5 k-mesh, 5×5×5 k-mesh for the density and further k-points of its own for the field's response): 19 s on 16 vCPUs (AMD EPYC)."]}}